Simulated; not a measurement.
{"formula": "YNiCu2Zn", "space_group": "Imm2", "property": "relaxed structure and formation energy", "method": {"name": "r²SCAN", "program": "dft", "known_error": "On alloys and other crystals with few anions or none in our tests, it missed measured formation enthalpies by 0.05 eV per atom and volumes by 1.5% on average. Its competing phases and elements may have used any of our builds. Put on one zero, their energies agreed within 0.13 meV per atom in nine of ten, but about one magnetic run in fifty ended in another state."}, "notes": ["A learned potential took the relaxation's first steps, and DFT finished it. No distortion of lower symmetry was looked for, except any that an order of spins or orbitals brings, so the crystal may be unstable against one.", "The hull is built from a list of measured and predicted phases of these elements, in the same method. Most of those were relaxed by a learned potential and then loosely by DFT, which in a few left the potential's cell as it was.", "In our tests the cohesive energies of 22 transition metals missed by 0.4 eV per atom on average, and a compound carries its elements' errors in proportion.", "The states at the Fermi level are averaged over about 0.1 eV.", "A label such as Cu1 counts that element's sites, in the structure's order.", "The formation energy is relative to hcp Y (ferromagnetic in r²SCAN, unlike the real metal; the moments lower that metal by about 40 meV per Y atom), ferromagnetic fcc Ni, fcc Cu and hcp Zn.", "Our list of phases has no other structure of this formula, so none was compared."], "structure": {"cell": {"a": 3.809, "b": 3.842, "c": 10.708}, "sites": [["Y", "2a", 0, 0, 0], ["Ni", "2a", 0, 0, 0.3973], ["Cu", "2a", 0, 0, 0.6166], ["Cu", "2b", 0, 0.5, 0.2599], ["Zn", "2b", 0, 0.5, 0.7582]], "relaxed_in": "r²SCAN", "before_relaxation": {"source": "a calculated one from the Alexandria database", "space_group": "Imm2", "cell": {"a": 3.797, "b": 3.834, "c": 11.1}, "sites": [["Y", "2a", 0, 0, 0], ["Ni", "2a", 0, 0, 0.401], ["Cu", "2a", 0, 0, 0.6159], ["Cu", "2b", 0, 0.5, 0.2616], ["Zn", "2b", 0, 0.5, 0.7595]]}}, "values": {"formation_energy_eV_per_atom": -0.232, "energy_above_hull_meV_per_atom": 81, "cohesive_energy_eV_per_atom": 3.84, "band_gap_eV": 0.0, "states_at_fermi_level_per_eV_per_atom": 0.52, "unenhanced_sommerfeld_coefficient_mJ_per_K2_per_mol_of_atoms": 1.23, "density_g_per_cm3": 7.21, "volume_Å3_per_atom": 15.67, "magnetic_order": "none", "dimensions_of_bonding": 3, "is_polar": true, "nearest_neighbours_Å": {"Ni–Cu": 2.35, "Ni–Zn": 2.42, "Y–Ni": 2.92}, "neighbours": {"Y": "4 Ni at 2.92 Å, 8 Cu (4 at 2.98, 2 at 3.20 and 2 at 3.38 Å) and 4 Zn (2 at 3.22 and 2 at 3.36 Å)", "Ni": "3 Cu (1 at 2.35 and 2 at 2.42 Å), 2 Zn at 2.42 Å and 4 Y at 2.92 Å", "Cu1": "1 Ni at 2.35 Å, 2 Cu at 2.45 Å, 2 Zn at 2.45 Å and 4 Y at 2.98 Å", "Cu2": "2 Ni at 2.42 Å, 2 Cu at 2.45 Å, 4 Zn at 2.71 Å and 4 Y (2 at 3.20 and 2 at 3.38 Å)", "Zn": "2 Ni at 2.42 Å, 6 Cu (2 at 2.45 and 4 at 2.71 Å) and 4 Y (2 at 3.22 and 2 at 3.36 Å)"}, "shortest_distances_of_other_pairs_Å": {"Y–Y": 3.81, "Ni–Ni": 3.81, "Zn–Zn": 3.81}, "lowest_mixture_of_other_formulas": [{"formula": "Y2Cu7Zn3", "space_group": "P2/m", "share_of_atoms": 0.495, "formation_energy_eV_per_atom": -0.27, "structure_is_by_analogy": true}, {"formula": "Y3Ni6Zn2", "space_group": "Im-3m", "share_of_atoms": 0.314, "formation_energy_eV_per_atom": -0.42, "structure_is_from": "Alexandria"}, {"formula": "YCu5", "space_group": "P6/mmm", "share_of_atoms": 0.133, "formation_energy_eV_per_atom": -0.194, "structure_is_from": "the Materials Project"}, {"formula": "YNi3Zn2", "space_group": "Cmmm", "share_of_atoms": 0.057, "formation_energy_eV_per_atom": -0.386, "structure_is_by_analogy": true}], "energy_above_that_mixture_meV_per_atom": 81}, "notes_on_the_results": {"notes": ["No lower state came from starting with parallel or opposed spins."]}, "run_times": {"relaxation_and_ground_state": ["The learned potential PET-OMat, first guess at the structure, which DFT may not use (5 atoms): 8 s on 4 vCPUs (AMD EPYC).", "r²SCAN single point, 10 runs: from 9 s (5 atoms, 400 k-points, light settings) to 27 s (10 atoms, 196 k-points, spin-polarised, light settings) on 4 vCPUs, summing to 2.5 min.", "r²SCAN single point, 3 runs (10 atoms, spin-polarised, light settings): from 13 s (200 k-points) to 16 s (240 k-points) on 16 vCPUs (AMD EPYC), summing to 44 s.", "r²SCAN relaxation (5 atoms, 480 k-points, 6 steps): 32 s on 4 vCPUs (AMD EPYC).", "r²SCAN relaxation (5 atoms, 1,125 k-points, 5 steps): 14 s on 16 vCPUs (AMD EPYC).", "r²SCAN single point with band energies (5 atoms, 576 k-points, bands at 434 k-points): 37 s on 4 vCPUs (Intel Xeon).", "Together these used 31 vCPU-minutes."]}}